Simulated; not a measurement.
{"formula": "Pd5SbAs", "space_group": "P4/mmm", "property": "Bader charges", "method": {"name": "r²SCAN, with Bader's analysis of the density", "program": "our DFT code", "known_error": "In our tests on over 100 crystals, our DFT code's and VASP's mean charges of an element differed by 0.01 e in the median, and by about 0.3 e at most, in perchlorates, where our DFT code's match a calculation with all the electrons."}, "notes": ["Sites are numbered by element in the order of the structure's list, and are given only where an element's atoms differ by 0.05 e or more.", "A Bader charge is not an oxidation state: in a salt it's usually smaller, and in an alloy it also counts how the atoms share the space.", "Our own script averages the atoms' charges, and gives any maximum of the density on a bond between two like atoms of a non-metal or metalloid to those atoms.", "Electrons between the atoms, as in an electride, count as an atom's unless the density has a maximum there.", "The values leave out spin–orbit coupling."], "caution": "The crystal's structure or ground state is in some doubt; see the notes after the results.", "values": {"mean_charges_e": {"Pd": -0.14, "Sb": 0.53, "As": 0.17}, "charges_of_unlike_sites_e": {"Pd1": -0.23, "Pd2": -0.12}, "mean_basin_volumes_Å3": {"Pd": 16.5, "Sb": 18.0, "As": 14.4}}, "structure": {"cell": {"a": 4.043, "c": 7.035}, "sites": [["Pd", "1a", 0, 0, 0], ["Pd", "4i", 0, 0.5, 0.2893], ["Sb", "1c", 0.5, 0.5, 0], ["As", "1b", 0, 0, 0.5]], "relaxed_in": "r²SCAN", "starting_structure": "a calculated one from the Alexandria database"}, "ground_state": {"method": "r²SCAN", "program": "our DFT code", "energy_above_hull_meV_per_atom": 13, "magnetic_order": "none"}, "notes_on_the_results": {"notes": ["The remaining notes are on the crystal's structure and ground state.", "Learned potentials relaxed some other structures of this formula and put them higher, and DFT didn't calculate them, so one may still be lower."]}, "run_times": {"this_property": ["Our DFT code, r²SCAN single point with Bader charges (7 atoms, 720 k-points): 18 s on 4 vCPUs (AMD EPYC)."]}}